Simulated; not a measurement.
{"formula": "CaLa2Y", "space_group": "R3m", "property": "altermagnetism and spin splitting", "method": {"name": "r²SCAN", "program": "dft", "known_error": "Its classing of a given order agreed with a second analysis for all 137 antiferromagnets in our tests, so it is as sure as the calculated order and structure."}, "notes": ["In the calculated order, spins are parallel out to 11.34 Å, and opposed in all of the La1–La1 pairs at 12.61 Å and in none at 13.10 Å. An element's sites are numbered as they come in the structure. The real crystal's pattern can be another.", "The remaining notes are on the crystal's structure and ground state.", "r²SCAN can give a metal moments that are too large, or that the real one lacks, and can choose the wrong order."], "structure": {"cell": {"a": 3.78, "c": 37.273}, "sites": [["Ca", "3a", 0, 0, 0], ["La", "3a", 0, 0, 0.2455], ["La", "3a", 0, 0, 0.4202], ["Y", "3a", 0, 0, 0.8325]], "relaxed_in": "r²SCAN", "starting_structure": "a calculated one from the Alexandria database"}, "values": {"is_altermagnet": false, "largest_spin_moment_within_a_sphere_μB": 0.25}, "ground_state": {"method": "r²SCAN", "program": "dft", "energy_above_hull_meV_per_atom": 29, "magnetic_order": "antiferromagnetic"}, "notes_on_the_results": {"notes": ["It isn't an altermagnet, since a translation takes one spin's atoms to the other's, which makes the two spins' bands the same at every k-point. None of the orders that were searched is one."]}}